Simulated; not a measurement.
{"formula": "Sr2HfO4", "space_group": "P4_2/ncm", "property": "large polarons", "method": {"name": "r²SCAN, by Fröhlich's model and Feynman's solution of it, from the band masses, the Born charges and the vibrations at Γ", "program": "dft", "known_error": "In our tests on six simple semiconductors and halides, the electrons' coupling lay within 20% of the value that follows from measurements in five (listed by Devreese, arXiv:cond-mat/0004497) and was half of it in CuCl (whose measured phonon we took from memory), and holes, edges of d or f bands and compounds of Pb, Bi or Po weren't tested."}, "notes": ["Spin–orbit coupling is left out. Where an edge is made of the levels of Hf, other than s levels, it can change that carrier's mass severalfold, and the other values change with the mass.", "Masses are in electron masses, at the polar phonons' energy from each band edge, and α is the Fröhlich coupling. The model leaves out short-range forces, which can trap a carrier whatever its α.", "Here k is in the reciprocal vectors of the cell that is given.", "The remaining notes are on the crystal's structure and ground state.", "The gap in r²SCAN is typically 20 to 30% too narrow, by our tests."], "values": {"electron_frohlich_coupling": 2.59, "electron_polaron_binding_meV": 175, "electron_polaron_mass_m_e": 1.1, "hole_frohlich_coupling": 7.66, "hole_polaron_binding_meV": null, "hole_polaron_mass_m_e": null, "mean_longitudinal_polar_phonon_meV": 65}, "structure": {"origin_choice": 2, "cell": {"a": 5.821, "c": 12.575}, "sites": [["Sr", "8i", 0.0139, 0.0139, 0.1483], ["Hf", "4c", 0, 0, 0.5], ["O", "4a", 0.75, 0.25, 0], ["O", "4e", 0.25, 0.25, 0.4736], ["O", "8i", 0.0444, 0.0444, 0.6636]], "relaxed_in": "r²SCAN", "starting_structure": "a calculated one from the Materials Project"}, "ground_state": {"method": "r²SCAN", "program": "dft", "energy_above_hull_meV_per_atom": 11, "magnetic_order": "none"}, "notes_on_the_results": {"notes": ["ε∞ is 3.76 and ε₀ is 20.1, and 1/ε∞ − 1/ε₀, as a mean over directions, is 0.215. The longitudinal polar modes that screen most lie between 49 and 86 meV.", "Electrons, at Γ: the conductivity mass is 0.58, and α uses ⟨√m⟩² = 0.69. Summed over the polar modes, α is 2.59, and with a mean phonon of 65 meV the length √(ħ/2mω) is 9.2 Å. The polaron is bound by 175 meV, and its mass is 1.1. With the band's anisotropy, the coupling adds to the polaron's mass, to first order, as α = 3.25 would in a round band. By direction and band, the masses run from about 0.39 to 5.1 or more, so one mass stands for them only roughly.", "Holes, at a point near k = (0.28, 0.28, 0.5): the conductivity mass is 6.8, and α uses ⟨√m⟩² = 5.9. Summed over the polar modes, α is 7.66, and with a mean phonon of 65 meV the length √(ħ/2mω) is 3.2 Å. The polaron is bound by 595 meV, and its mass is 190. By direction and band, the masses run from about 3.0 to 9.6 or more, so one mass stands for them only roughly. The polaron's binding and mass count as no value, since so strongly coupled a carrier may well trap itself and hop, which a large polaron's model doesn't describe. Another valley at Γ, 0.07 eV further from the gap, is left out.", "Each band within 0.12 eV of an edge is calculated out to 0.4 Å⁻¹ from it, and interpolated smoothly between the calculated directions. The conductivity mass is from the carriers' mean squared speed in those bands, by Boltzmann's weights. Their kT is set to two fifths of the phonons' energy, so that a parabolic band's current would be carried at that energy.", "For the coupling and the range of masses, a band is taken as a parabola in each direction, which understates α and the polaron's mass where it flattens further out. Where it doesn't reach the phonons' energy, the parabola is fitted where it comes nearest to that, and is rough. In the coupling, a split-off band counts by its Boltzmann factor at 300 K, or is left out if it's over 0.04 eV away and flat in some direction. A polaron's mass is the conductivity mass times the factor that Feynman's whole solution gives for the ellipsoid that best fits its band."]}, "run_times": {"this_property": ["r²SCAN DFPT Γ-point phonons, permittivity and Born charges with their ground state (28 atoms, 32 k-points, further k-points of its own for the field's response): 1.8 min on 16 vCPUs (AMD EPYC).", "r²SCAN single point with band energies, 2 runs (28 atoms, 32 k-points): 18 s (bands at 49 k-points) and 24 s (bands at 91 k-points) on 16 vCPUs (AMD EPYC).", "r²SCAN single point with band energies, 2 runs (28 atoms, 32 k-points, bands at 3 k-points): 13 to 17 s each on 4 vCPUs.", "Together these used 43 vCPU-minutes."]}}